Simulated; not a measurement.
{"formula": "Ta3Ge", "space_group": "P4_2/n", "property": "a calculation that gave no result", "of": {"calculation": "a search for hops in a learned potential", "settings": {"ion": "Ta", "by": "interstitial"}}, "method": {"name": "a search for hops in a learned potential, for the crystal as relaxed in r²SCAN", "program": "UPET 0.3.1, and the DFT code"}, "caution": "The crystal's structure or ground state is in some doubt; see the notes after the results.", "structure": {"origin_choice": 2, "cell": {"a": 10.254, "c": 5.249}, "sites": [["Ta", "8g", 0.0375, 0.562, 0.2349], ["Ta", "8g", 0.1007, 0.2323, 0.03], ["Ta", "8g", 0.151, 0.6647, 0.7169], ["Ge", "8g", 0.0463, 0.2213, 0.5336]], "relaxed_in": "r²SCAN", "starting_structure": "a calculated one from the Materials Project"}, "ground_state": {"method": "r²SCAN", "program": "dft", "energy_above_hull_meV_per_atom": 0, "magnetic_order": "none"}, "notes_on_the_results": {"notes": ["No barrier is given for interstitial Ta in all three directions, since the search in the learned potential failed to reach the saddle of a hop that may decide the barrier, and a second search, in PET-OMat, gave no sound path either. So DFT had no sound path to calculate. The search ran in the learned potential PET-MAD, in a supercell of 64 atoms that repeats every 10.5 Å, with the crystal's lattice held. The interstitial and its saddles were then relaxed again in a cell of 256 atoms (17.9 Å), whose energies are given. The interstitial can rest in several forms. Form A is a pair of Ta atoms 2.53 Å apart that share one Ta1 site. Form B, which is 0.35 eV higher, is at (0.75, 0.25, 0.03), with 4 Ta at 2.44 Å and 2 Ge at 2.92 Å. Form C, which is 0.66 eV higher, is at (0.65, 0.32, 0.12), with 5 Ta at 2.38 to 2.72 Å and 2 Ge at 2.68 to 2.79 Å. Energies are counted from the interstitial's lowest form. The interstitial's lowest hops are one from form A to form A, in which 4 atoms move together, by 2.03, 1.84, 0.84 and 0.84 Å, with its saddle at 0.50 eV; one from form A to form B, in which 2 atoms move together, by 1.61 and 0.84 Å, at 0.59 eV; one from form A to form C, in which 2 atoms move together, by 1.78 and 0.84 Å, at 0.82 eV; one from form B to form C, in which 2 atoms move together, by 1.86 and 1.76 Å, at 0.94 eV; one from form A to form C, in which 3 atoms move, but not in step, by 1.84, 1.76 and 0.84 Å, at 0.94 eV. Of 58 candidate hops, 37 were followed to a saddle, and 24 of those proved to be several hops in a row. The search dropped 6 of the 58 beforehand, for lying over about 5 eV halfway or for sliding to another resting place. As the potential relaxes them, without DFT, the hops that it followed to a saddle cross the crystal in all three directions at 1.15 eV, which is at best an upper limit. That figure doesn't count as a value. Halfway along, and roughly relaxed by the potential in the smaller cell, 2 hops whose saddles weren't reached lie at 0.37 eV (though its saddle is probably over 0.67) and 1.31 eV. The search broke down there, so that is no result. The search was then repeated with PET-OMat as the potential. As the potential relaxes them, without DFT, the hops that it followed to a saddle cross the crystal in all three directions at 1.16 eV, which is at best an upper limit. That figure doesn't count as a value. Halfway along, and roughly relaxed by the potential in the smaller cell, 2 hops whose saddles weren't reached lie at 0.21 eV (though its saddle is probably over 0.53) and 0.33 eV (though its saddle is probably over 0.53). The search broke down there, so that is no result. Every barrier, place, length and energy here, but the perfect crystal's, comes from structures that the learned potential relaxed and DFT didn't. Fixed settings of the search for hops, unless a run says otherwise: BFGS relaxes the defect's forms to 0.015 eV/Å or for 150 steps, whichever comes first. Each hop is first relaxed halfway along, in up to 5 of the roomiest ways past the atoms in between. Only hops that may bear on a barrier, and a few more, get a band, by one of those ways. Another way gets one only if its middle lies below that band's top, so a lower way can be missed. A band starts with 5 to 9 images between its ends, and has springs of 1 eV/Å² and the improved tangent. FIRE moves it to 0.3 eV/Å or for 25 steps, and then, with its top image climbing and looser limits for the others, to 0.04 eV/Å or for 80 steps. A band that passes a resting place is split there. A top image that hasn't settled is then moved on its own, by BFGS. A hop is given up if its ends relax to other places, if over 0.12 eV/Å is left on its top image, or if an atom jumps over 2.2 Å between images. In a larger cell BFGS relaxes each form and saddle to 0.01 eV/Å or for 110 steps, with a saddle kept from moving along its unstable mode, or along its band if none is found. It counts as lost there if its fastest atom's distance to one of its 4 nearest neighbours changes by over 0.3 Å. Any band still running 120 minutes into the search is stopped, and so is any relaxation at 180 minutes. Fixed settings of the denser bands in PET-MAD: up to 12 hops that still have no saddle, and may decide the easiest path or the barrier that was asked for, get such bands from two starts, and keep the lower. Those have 7 to 35 images between their ends, whatever number the run has set, and springs of 5 eV/Å². FIRE moves them whole for up to 250 steps, and only then do their top images climb, by BFGS. They are given up 220 minutes into the search, and in this potential the search's other two limits on time are 180 minutes longer than usual. In the supercell the potential has 0.44 eV for the saddle that limits its own easiest path, and on the same structures, with no atom moved, a second potential, PET-OMat, has 0.37 eV.", "The remaining notes are on the crystal's structure and ground state.", "Only estimates put some other structures of this formula higher, so one may still be lower. They rest partly on a stored DFT result in the DFT code's r²SCAN+rVV10, shifted by a fit to the scale of the DFT code's r²SCAN, and partly on a structure that a learned potential relaxed, and DFT didn't."]}, "run_times": {"this_calculation": ["The learned potential PET-MAD, relaxations and nudged elastic bands for an interstitial's hops, then single points of the smaller cell in PET-OMat (65 atoms, at least 37 paths, minima and saddles relaxed again with 257 atoms): 4.4 h on 16 vCPUs (AMD EPYC).", "The learned potential PET-OMat, relaxations and nudged elastic bands for an interstitial's hops, then single points of the smaller cell in PET-MAD (65 atoms, at least 41 paths, minima and saddles relaxed again with 257 atoms): 4.2 h on 16 vCPUs (AMD EPYC).", "Together these used 137 vCPU-hours."]}}